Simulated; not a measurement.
{"formula": "Ca2Au2SbP", "space_group": "P3m1", "property": "relaxed structure and formation energy", "method": {"name": "r²SCAN", "program": "dft", "known_error": "On compounds other than oxides and halides in our tests, it missed measured formation enthalpies by 0.06 eV per atom and volumes by 1.6% on average. Its competing phases and elements may have used any of our builds. Put on one zero, their energies agreed within 0.13 meV per atom in nine of ten, but about one magnetic run in fifty ended in another state."}, "notes": ["A learned potential took the relaxation's first steps, and DFT finished it. No distortion of lower symmetry was looked for, except any that an order of spins or orbitals brings, so the crystal may be unstable against one.", "The values with spin–orbit coupling rest on a further run, with no atom moved. All the others leave it out.", "The hull is built from a list of measured and predicted phases of these elements, in the same method. Most of those were relaxed by a learned potential and then loosely by DFT, which in a few left the potential's cell as it was.", "In our tests the cohesive energies of 22 transition metals missed by 0.4 eV per atom on average, and a compound carries its elements' errors in proportion.", "The states at the Fermi level are averaged over about 0.1 eV.", "A label such as Ca1 counts that element's sites, in the structure's order.", "Our list of phases has no other structure of this formula, so none was compared."], "structure": {"cell": {"a": 4.475, "c": 8.049}, "sites": [["Ca", "1a", 0, 0, 0], ["Ca", "1a", 0, 0, 0.4716], ["Au", "1b", "1/3", "2/3", 0.2287], ["Au", "1c", "2/3", "1/3", 0.7079], ["Sb", "1b", "1/3", "2/3", 0.7516], ["P", "1c", "2/3", "1/3", 0.2409]], "relaxed_in": "r²SCAN", "before_relaxation": {"source": "a calculated one from the Open Quantum Materials Database", "space_group": "P3m1", "cell": {"a": 4.513, "c": 8.053}, "sites": [["Ca", "1a", 0, 0, 0], ["Ca", "1a", 0, 0, 0.47], ["Au", "1b", "1/3", "2/3", 0.2244], ["Au", "1c", "2/3", "1/3", 0.6999], ["Sb", "1b", "1/3", "2/3", 0.7547], ["P", "1c", "2/3", "1/3", 0.2442]]}}, "values": {"formation_energy_eV_per_atom": -0.91, "energy_above_hull_meV_per_atom": 58, "cohesive_energy_eV_per_atom": 3.73, "band_gap_eV": 0.0, "states_at_fermi_level_per_eV_per_atom": 0.07, "unenhanced_sommerfeld_coefficient_mJ_per_K2_per_mol_of_atoms": 0.18, "density_g_per_cm3": 7.46, "volume_Å3_per_atom": 23.27, "magnetic_order": "none", "formation_energy_with_spin_orbit_eV_per_atom": -0.919, "band_gap_with_spin_orbit_eV": 0.0, "states_at_fermi_level_with_spin_orbit_per_eV_per_atom": 0.07, "dimensions_of_bonding": 3, "is_polar": true, "nearest_neighbours_Å": {"Au–P": 2.59, "Au–Sb": 2.61, "Ca–Au": 3.17, "Ca–P": 3.18}, "neighbours": {"Ca1": "6 Au (3 at 3.17 and 3 at 3.49 Å), 3 P at 3.23 Å and 3 Sb at 3.27 Å", "Ca2": "3 P at 3.18 Å, 6 Au (3 at 3.21 and 3 at 3.24 Å) and 3 Sb at 3.43 Å", "Au1": "3 P at 2.59 Å and 6 Ca (3 at 3.17 and 3 at 3.24 Å) [AuP₃ trigonal plane]", "Au2": "3 Sb at 2.61 Å and 6 Ca (3 at 3.21 and 3 at 3.49 Å)", "Sb": "3 Au at 2.61 Å and 6 Ca (3 at 3.27 and 3 at 3.43 Å)", "P": "3 Au at 2.59 Å and 6 Ca (3 at 3.18 and 3 at 3.23 Å)"}, "shortest_distances_of_other_pairs_Å": {"Ca–Ca": 3.8}, "lowest_mixture_of_other_formulas": [{"formula": "CaAuP", "space_group": "P6_3/mmc", "share_of_atoms": 0.5, "formation_energy_eV_per_atom": -1.014, "structure_is_from": "the Materials Project"}, {"formula": "CaAuSb", "space_group": "P6_3mc", "share_of_atoms": 0.5, "formation_energy_eV_per_atom": -0.924, "structure_is_from": "OQMD"}], "energy_above_that_mixture_meV_per_atom": 58}, "notes_on_the_results": {"notes": ["Through its 3 P, each Ca shares a face with 1 Ca, edges with 3 Au, and corners with 12 Ca (Ca–P–Ca 88 to 132°) and 3 Au. Through its 3 P, Au1 shares edges with 6 Ca, and corners with 6 Ca and 6 Au (Au–P–Au 120°). That count leaves out Sb.", "The formation energy is relative to fcc Ca, fcc Au, rhombohedral Sb and black P (measured enthalpies usually start from red P or else from white P, which lies higher).", "No lower state came from starting with parallel spins.", "It has no gap, as the valence and conduction bands overlap, by at least 0.54 eV.", "With spin–orbit coupling it has no gap, as the valence and conduction bands overlap by at least 0.32 eV. Without it there is none, as they overlap by at least 0.54 eV. The two overlaps come from different k-points, so a change in them needn't all be the coupling's."]}, "run_times": {"relaxation_and_ground_state": ["The learned potential PET-MAD, first guess at the structure, which DFT may not use (6 atoms): 12 s on 4 vCPUs (AMD EPYC).", "r²SCAN single point, 5 runs (6 atoms): from 10 s (75 k-points, spin-polarised) to 22 s (726 k-points) on 4 vCPUs (AMD EPYC), summing to 73 s.", "r²SCAN relaxation (6 atoms, 375 k-points, 5 steps): 24 s on 4 vCPUs (AMD EPYC).", "r²SCAN single point with band energies, 3 runs (6 atoms, 375 k-points): from 16 s (bands at 27 k-points) to 28 s (bands at 208 k-points) on 4 vCPUs (AMD EPYC), summing to 60 s.", "r²SCAN single point with band energies (6 atoms, 375 k-points, bands at 633 k-points): 17 s on 16 vCPUs (AMD EPYC).", "r²SCAN single point with density of states (6 atoms, 196 k-points, 1,568-point k-mesh for the density of states): 18 s on 4 vCPUs (AMD EPYC).", "r²SCAN+SOC single point with density of states (6 atoms, 196 k-points, 1,568-point k-mesh for the density of states): 20 s on 16 vCPUs (AMD EPYC).", "r²SCAN+SOC single point with band energies (6 atoms, 196 k-points, bands at 10 k-points): 27 s on 4 vCPUs (AMD EPYC).", "Together these used 24 vCPU-minutes."]}}